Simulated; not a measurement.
{"material": "amorphous SiO₂/largely crystalline HfO₂ with an oxide layer of La, at 10.9×10¹⁴ cations/cm²", "family": "thinner and thicker dipole layers between amorphous silica and largely crystalline hafnia", "design": {"dopant": "La", "codopant": null, "share": 50, "cations": 12}, "added_cations_1e14_per_cm2": {"La": 10.88}, "method": "Learned potentials made this structure. NEP89 quenched the two films, and PET-MAD relaxed them, and then, with every mass set to 25 u, melted the middle of the stack at 5000 K, held it at 3200 K for 4.5 ps, cooled it to 1400 K in 9 ps and then to 100 K, and relaxed it. r²SCAN at 500 eV (PAW, Γ point, dipole correction) then relaxed it for up to 12 steps, towards 0.12 eV/Å. Atoms tagged 0 stayed where the potentials put them, and those tagged 2 moved as one body. The undoped stacks' and crystalline oxides' values were calculated beforehand in the DFT code, with the same PAW files. A threshold shift is the vacuum step of a blank, which is the same stack with a layer of HfO₂, less this stack's. The blank's layer has as many cations as this one. What HSE06 adds to the blank is taken from a blank with eight. No cell was tested for whether bonds still join the silica to the hafnia.", "check_against_measurements": "At this dose the method failed its check. With La, Al and Y, mean shifts from the blank were 0.37 V off, where predicting no shift gives 0.29, though the three came out in the measured order. From the stack with no layer, which wasn't the check's zero, they were 0.20 V off. The measured values were interpolated or scaled from other doses, and the other elements and quantities are unchecked at this one. Measured with La alone, in other stacks: −55 mV for each 10¹⁴/cm² (Suarez-Segovia et al., IEEE Electron Device Letters), and −0.35 V from a cap of unknown dose (Sato et al., VLSI Symposium 2008).", "limits": "There is no silicon channel, gate metal or fixed charge, and the layer was put at the interface by hand. The potentials have no explicit long-range electrostatics. PET-MAD's energies favour large dipoles more than r²SCAN's do, so it probably exaggerates differences between layers. The slab's free faces can set its gap. The melt's height is fixed by an assumed volume for each oxide, which the added thickness mostly repeats.", "note": "This is one small glass. Its step scatters from glass to glass by 0.6 to 1.2 V, depending on the layer, so only the mean of many is a prediction. A state's shares are as the DFT code divides it among the atoms, and another division would give other shares.", "zero_of_the_shifts": "The blank only adds HfO₂ to HfO₂, which should shift nothing, yet its vacuum step lies 0.41 ± 0.05 V from that of the stack with no layer, for an unknown cause. So the zero of these shifts is unsure by about that much, and those from the blank were mostly more negative than the measured ones.", "threshold_shift_of_all_cells_V": {"mean": -0.911, "standard_error": 0.063, "cells": 128, "mean_from_the_stack_with_no_layer": -0.501}, "r2SCAN": {"vacuum_step_hafnia_less_silica_eV": -0.075, "slab_gap_eV": 3.704, "highest_filled_state_shares": {"O": 0.96, "Si": 0.0, "Hf": 0.04, "La": 0.0}, "lowest_empty_state_shares": {"O": 0.11, "Si": 0.02, "Hf": 0.0, "La": 0.87}, "threshold_shift_V": -1.848, "largest_force_left_eV_per_angstrom": 0.125, "dopants": {"La": {"effective_coordination_number": 5.35, "oxygen_bond_angstrom": 2.423, "share_of_its_oxygens_on_Si": 0.6, "share_of_its_oxygens_on_Hf": 0.4}}, "Si_O_Si_bridges": 36, "oxygens_on_one_Si": 24, "O_O_bonds": 0}, "structure_from_the_learned_potentials": {"cell_angstrom": [10.5, 10.5, 31.0], "elements": "O O O O O O Si O Si Si Si O O O O O Si Si Si O O O O O O Si Si Si O O O Si O O O O Si O O O O Si O O O O Si Si O O Si Si O O Si O O O O O Si Si Si Si O O O Si O O O Si O O Hf O O Hf Hf Hf O O O Hf O O O O Hf O O O Hf O O Hf O O O O Hf O Hf O O Hf O O O O O O Hf Hf Hf O Hf Hf O O O Hf Hf O Hf O O O Hf O Hf O O O O O O O O Hf Hf O O Hf La La O O La O O La O O O La O La O La La O La La La O La O O O O O O O", "tags": "010001100100101110101101100111011110100001101111011100001100000110101010222211121121122122122121222111221222211122111111122211121211212121222211111111111111111111111111111111", "positions_angstrom": [[2.609, 7.785, 8.214], [6.698, 2.321, 11.77], [5.663, 5.964, 8.431], [4.306, 8.141, 6.265], [8.296, 1.01, 6.102], [10.239, 0.716, 10.947], [6.45, 2.779, 16.312], [8.242, 5.737, 7.426], [5.286, 4.387, 8.364], [9.28, 1.636, 14.454], [10.488, 8.053, 6.379], [6.395, 3.799, 7.355], [5.413, 7.27, 14.441], [2.153, 3.563, 5.645], [5.497, 3.678, 9.807], [1.319, 9.818, 9.343], [2.971, 2.362, 12.9], [8.825, 5.439, 5.939], [1.264, 8.17, 9.036], [3.838, 4.085, 7.702], [5.005, 1.002, 10.209], [2.272, 3.743, 13.343], [0.274, 1.742, 5.935], [8.44, 0.43, 13.781], [4.778, 9.464, 12.961], [6.728, 1.001, 6.432], [0.624, 3.317, 6.18], [6.632, 7.582, 15.537], [7.661, 7.01, 9.732], [0.235, 1.502, 13.654], [6.477, 1.127, 8.06], [5.888, 0.102, 9.19], [2.123, 1.22, 12.024], [6.824, 9.589, 10.056], [4.14, 2.795, 11.858], [6.797, 8.0, 7.449], [0.805, 3.519, 9.337], [1.538, 8.068, 5.861], [9.853, 0.628, 8.13], [2.889, 5.972, 6.19], [6.051, 10.086, 6.008], [1.368, 7.146, 16.109], [1.336, 1.944, 9.343], [4.785, 4.361, 5.286], [3.545, 7.246, 12.5], [1.834, 4.5, 10.07], [4.988, 7.84, 12.978], [0.369, 0.669, 9.41], [9.567, 6.902, 5.641], [9.889, 3.617, 10.148], [0.603, 0.636, 12.346], [7.282, 8.191, 10.826], [9.976, 4.324, 5.61], [4.895, 9.647, 8.33], [7.15, 6.618, 8.243], [6.222, 2.207, 5.448], [6.129, 7.548, 17.077], [6.085, 7.552, 11.771], [7.487, 4.775, 5.176], [0.604, 3.731, 7.734], [3.409, 4.463, 6.168], [5.507, 8.925, 7.011], [6.265, 3.812, 5.734], [5.37, 2.467, 10.893], [1.952, 4.553, 19.938], [0.049, 7.833, 8.031], [2.282, 8.448, 16.321], [2.859, 7.511, 6.63], [1.407, 7.58, 10.511], [9.984, 9.557, 6.03], [8.549, 8.44, 11.728], [9.77, 0.587, 6.523], [8.869, 3.599, 23.81], [1.876, 8.85, 23.817], [7.119, 10.264, 24.295], [3.619, 1.204, 25.824], [5.267, 4.705, 20.086], [1.716, 4.873, 17.928], [1.662, 3.544, 21.698], [5.371, 2.351, 25.398], [5.055, 7.375, 19.896], [8.739, 3.084, 13.974], [3.624, 8.895, 25.775], [9.071, 2.931, 18.173], [5.942, 3.211, 14.805], [1.872, 6.128, 24.007], [7.122, 6.455, 25.819], [3.608, 7.314, 21.941], [7.121, 5.014, 24.294], [1.872, 3.6, 23.812], [7.204, 7.637, 21.414], [5.374, 3.597, 23.811], [3.62, 10.263, 24.298], [0.134, 4.876, 22.184], [8.871, 8.848, 23.813], [0.207, 8.137, 19.049], [0.122, 6.454, 25.821], [5.37, 0.877, 24.009], [7.121, 1.205, 25.82], [6.696, 1.168, 16.156], [3.592, 5.953, 20.357], [3.58, 4.483, 22.069], [8.87, 2.352, 25.395], [3.622, 3.646, 25.769], [2.143, 1.87, 20.719], [1.873, 7.599, 25.399], [1.871, 0.878, 24.009], [0.12, 1.206, 25.822], [3.623, 6.453, 25.82], [8.706, 4.196, 19.695], [2.179, 7.459, 19.851], [3.597, 9.861, 22.038], [0.121, 10.265, 24.298], [3.621, 5.014, 24.293], [0.351, 0.83, 20.522], [10.41, 7.75, 21.09], [6.945, 0.844, 20.555], [5.6, 3.613, 21.708], [7.422, 2.442, 21.707], [2.055, 5.666, 15.857], [2.44, 3.147, 17.205], [5.372, 7.6, 25.395], [1.871, 2.351, 25.397], [0.12, 8.896, 25.773], [5.31, 8.666, 21.562], [7.162, 4.931, 22.146], [10.285, 9.487, 17.534], [8.871, 0.875, 24.007], [1.99, 8.647, 21.626], [5.369, 8.848, 23.81], [8.812, 8.796, 21.686], [7.002, 10.068, 22.194], [5.372, 6.126, 24.005], [10.333, 2.426, 21.648], [7.119, 8.897, 25.77], [1.368, 9.724, 19.848], [7.121, 3.648, 25.771], [5.174, 1.916, 20.775], [0.118, 3.647, 25.768], [0.121, 5.015, 24.294], [8.872, 7.6, 25.398], [8.872, 6.127, 24.007], [0.254, 10.051, 22.215], [8.893, 3.863, 21.698], [3.846, 2.021, 18.904], [8.468, 4.029, 11.757], [0.667, 6.767, 17.596], [9.896, 5.391, 12.822], [9.2, 8.584, 13.818], [5.173, 3.116, 17.244], [5.701, 9.871, 19.859], [1.304, 0.478, 16.757], [7.868, 6.622, 15.109], [0.859, 9.59, 12.725], [3.285, 0.161, 17.783], [7.097, 6.293, 19.463], [3.444, 5.897, 18.21], [6.077, 0.884, 13.918], [8.687, 7.916, 18.967], [3.768, 3.954, 15.449], [8.022, 9.957, 17.546], [9.587, 1.47, 16.037], [3.984, 8.415, 18.046], [2.861, 9.285, 11.49], [1.567, 5.616, 11.988], [8.89, 10.347, 20.352], [9.478, 5.001, 15.23], [10.346, 4.226, 17.298], [0.05, 1.638, 18.673], [7.213, 9.086, 15.254], [3.611, 1.695, 14.224], [0.224, 7.263, 14.983], [7.619, 1.519, 18.737], [7.763, 3.65, 16.749]]}, "structure_after_r2SCAN": {"cell_angstrom": [10.5, 10.5, 31.0], "elements": "O O O O O O Si O Si Si Si O O O O O Si Si Si O O O O O O Si Si Si O O O Si O O O O Si O O O O Si O O O O Si Si O O Si Si O O Si O O O O O Si Si Si Si O O O Si O O O Si O O Hf O O Hf Hf Hf O O O Hf O O O O Hf O O O Hf O O Hf O O O O Hf O Hf O O Hf O O O O O O Hf Hf Hf O Hf Hf O O O Hf Hf O Hf O O O Hf O Hf O O O O O O O O Hf Hf O O Hf La La O O La O O La O O O La O La O La La O La La La O La O O O O O O O", "tags": "010001100100101110101101100111011110100001101111011100001100000110101010222211121121122122122121222111221222211122111111122211121211212121222211111111111111111111111111111111", "positions_angstrom": [[2.609, 7.785, 8.214], [7.015, 2.326, 11.435], [5.663, 5.964, 8.431], [4.306, 8.141, 6.265], [8.296, 1.01, 6.102], [10.37, 0.847, 10.869], [6.63, 3.188, 15.989], [8.242, 5.737, 7.426], [5.286, 4.387, 8.364], [9.369, 2.032, 14.214], [10.488, 8.053, 6.379], [6.395, 3.799, 7.355], [5.464, 7.394, 14.332], [2.153, 3.563, 5.645], [5.416, 3.702, 9.822], [1.374, 9.871, 9.233], [3.167, 2.478, 12.932], [8.825, 5.439, 5.939], [1.274, 8.23, 9.02], [3.838, 4.085, 7.702], [5.03, 1.001, 10.189], [2.676, 3.979, 13.191], [0.274, 1.742, 5.935], [8.573, 0.751, 13.65], [4.903, 9.602, 12.782], [6.728, 1.001, 6.432], [0.624, 3.317, 6.18], [6.774, 7.883, 15.266], [7.704, 6.97, 9.716], [0.365, 1.88, 13.484], [6.477, 1.127, 8.06], [5.904, 0.096, 9.174], [2.276, 1.518, 11.891], [6.875, 9.584, 9.967], [4.589, 2.572, 12.126], [6.797, 8.0, 7.449], [0.954, 3.517, 9.305], [1.538, 8.068, 5.861], [9.853, 0.628, 8.13], [2.889, 5.972, 6.19], [6.051, 10.086, 6.008], [1.589, 7.531, 15.609], [1.479, 1.944, 9.204], [4.785, 4.361, 5.286], [3.734, 7.377, 12.272], [2.015, 4.502, 9.965], [5.126, 7.985, 12.846], [0.448, 0.726, 9.335], [9.567, 6.902, 5.641], [10.056, 3.59, 10.117], [0.768, 0.939, 12.236], [7.456, 8.252, 10.741], [9.976, 4.324, 5.61], [4.895, 9.647, 8.33], [7.15, 6.618, 8.243], [6.222, 2.207, 5.448], [6.398, 7.754, 16.819], [6.373, 7.656, 11.82], [7.487, 4.775, 5.176], [0.604, 3.731, 7.734], [3.409, 4.463, 6.168], [5.507, 8.925, 7.011], [6.265, 3.812, 5.734], [5.548, 2.435, 10.842], [2.106, 5.184, 19.526], [0.049, 7.833, 8.031], [2.625, 8.742, 15.664], [2.859, 7.511, 6.63], [1.428, 7.715, 10.514], [9.984, 9.557, 6.03], [8.822, 8.606, 11.422], [9.77, 0.587, 6.523], [9.098, 4.169, 23.332], [2.105, 9.42, 23.339], [7.348, 10.834, 23.818], [3.848, 1.774, 25.346], [5.512, 5.277, 19.625], [1.885, 5.302, 17.533], [1.878, 4.112, 21.241], [5.6, 2.921, 24.92], [5.275, 7.923, 19.419], [8.802, 3.426, 13.658], [3.853, 9.465, 25.298], [9.26, 3.43, 17.762], [6.039, 3.519, 14.486], [2.101, 6.698, 23.53], [7.351, 7.024, 25.342], [3.822, 7.847, 21.454], [7.349, 5.584, 23.816], [2.1, 4.17, 23.335], [7.452, 8.222, 20.915], [5.603, 4.167, 23.333], [3.849, 10.833, 23.821], [0.357, 5.446, 21.716], [9.099, 9.418, 23.336], [0.521, 8.691, 18.536], [0.351, 7.024, 25.344], [5.598, 1.446, 23.532], [7.35, 1.775, 25.342], [6.864, 1.573, 15.907], [3.831, 6.48, 19.873], [3.808, 5.049, 21.587], [9.099, 2.921, 24.917], [3.851, 4.216, 25.292], [2.364, 2.452, 20.234], [2.102, 8.169, 24.922], [2.1, 1.448, 23.531], [0.349, 1.776, 25.344], [3.852, 7.022, 25.342], [8.904, 4.765, 19.234], [2.494, 8.045, 19.292], [3.829, 10.418, 21.553], [0.35, 10.835, 23.82], [3.85, 5.584, 23.816], [0.58, 1.389, 20.067], [10.703, 8.313, 20.61], [7.166, 1.406, 20.148], [5.834, 4.194, 21.244], [7.656, 3.016, 21.247], [2.131, 5.992, 15.342], [2.63, 3.553, 16.857], [5.601, 8.17, 24.918], [2.1, 2.921, 24.92], [0.349, 9.466, 25.295], [5.54, 9.22, 21.065], [7.398, 5.507, 21.672], [10.651, 9.988, 16.985], [9.1, 1.445, 23.53], [2.234, 9.19, 21.145], [5.598, 9.418, 23.333], [9.088, 9.345, 21.206], [7.252, 10.615, 21.727], [5.601, 6.696, 23.527], [10.559, 2.995, 21.175], [7.347, 9.467, 25.292], [1.62, 10.291, 19.415], [7.35, 4.218, 25.294], [5.404, 2.474, 20.382], [0.347, 4.217, 25.291], [0.35, 5.585, 23.817], [9.1, 8.17, 24.921], [9.101, 6.697, 23.53], [0.45, 10.611, 21.746], [9.122, 4.433, 21.229], [4.094, 2.289, 18.534], [8.507, 4.295, 11.475], [0.963, 7.252, 17.142], [10.078, 5.566, 12.506], [9.286, 8.926, 13.565], [5.412, 3.582, 16.974], [5.879, 10.479, 19.407], [1.655, 1.121, 16.142], [8.053, 7.051, 14.727], [1.027, 9.923, 12.718], [3.503, 0.539, 17.239], [7.348, 6.827, 18.998], [3.66, 6.282, 17.656], [6.147, 1.082, 13.781], [9.0, 8.467, 18.473], [4.068, 4.579, 15.272], [8.401, 10.52, 17.211], [9.695, 1.984, 15.795], [4.193, 8.814, 17.487], [2.938, 9.461, 11.451], [1.752, 5.723, 11.85], [9.118, 10.875, 19.851], [9.656, 5.387, 14.86], [10.533, 4.72, 16.887], [0.229, 2.154, 18.245], [7.132, 9.436, 14.927], [3.485, 1.739, 14.316], [0.372, 7.638, 14.554], [7.825, 2.069, 18.345], [7.932, 4.117, 16.327]]}, "run_times": ["melt and quench of 2 cells with the learned potential PET-MAD, 64 runs (174 atoms): 2,395 to 6,739 s each on 4 vCPUs (AMD EPYC, Intel Xeon).", "r²SCAN relaxation, 128 runs (174 atoms): 139 to 1,175 s each on 16 vCPUs (AMD EPYC, Intel Xeon).", "HSE06 single point, 4 runs (174 atoms): 492 to 1,382 s each on 16 vCPUs (AMD EPYC, Intel Xeon)."]}